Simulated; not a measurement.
{"formula": "Ba3Ni6V2O8(AsO4)4", "space_group": "P1", "property": "refractive index and optical absorption", "method": {"name": "r²SCAN+U by independent particles, moved to HSE06's gap, without excitons, local fields, phonons or spin–orbit coupling", "program": "dft", "known_error": "We have no test on magnets, and in our tests on 54 other crystals with direct gaps over 1.2 eV, it missed the refractive index measured below the gap by 3% on average."}, "notes": ["In a magnet one shift for all transitions is crude, and those within an ion's own shell, which colour many such crystals, are missing.", "The onsets share the error of HSE06's gap. In our tests on 44 magnetic insulators of 3d metals, HSE06 missed the measured gap, mostly an edge of absorption, by 0.7 eV on average, and was usually too wide.", "Coordinates of k are in the reciprocal axes of the conventional cell.", "The remaining notes are on the crystal's structure and ground state.", "In our tests on oxides of divalent Mn or Ni, the gap in r²SCAN with a U was mostly too narrow, by up to 1.8 eV.", "r²SCAN+U can choose the wrong magnetic order, or give one to a crystal that really has none."], "structure": {"cell": {"a": 4.981, "b": 8.28, "c": 13.18, "alpha": 76.86, "beta": 79.1, "gamma": 72.5}, "sites": [["Ba", "1a", 0, 0, 0], ["Ba", "1a", 0.335, 0.0028, 0.3338], ["Ba", "1a", 0.6677, 0.0025, 0.6681], ["Ni", "1a", 0.1126, 0.5033, 0.2781], ["Ni", "1a", 0.2296, 0.4915, 0.0569], ["Ni", "1a", 0.4452, 0.5051, 0.6119], ["Ni", "1a", 0.5628, 0.4894, 0.3912], ["Ni", "1a", 0.7736, 0.5074, 0.9441], ["Ni", "1a", 0.8911, 0.4927, 0.724], ["V", "1a", 0.1015, 0.2769, 0.526], ["V", "1a", 0.7688, 0.2771, 0.1917], ["As", "1a", 0.2344, 0.7227, 0.809], ["As", "1a", 0.4316, 0.2784, 0.859], ["As", "1a", 0.5711, 0.7199, 0.1436], ["As", "1a", 0.9051, 0.7201, 0.4762], ["O", "1a", 0.0355, 0.6525, 0.5945], ["O", "1a", 0.0703, 0.3435, 0.1874], ["O", "1a", 0.1398, 0.9367, 0.7846], ["O", "1a", 0.16, 0.6515, 0.3768], ["O", "1a", 0.1763, 0.3463, 0.9585], ["O", "1a", 0.1967, 0.0629, 0.5496], ["O", "1a", 0.2762, 0.6521, 0.1475], ["O", "1a", 0.2995, 0.3454, 0.7411], ["O", "1a", 0.3646, 0.6559, 0.9273], ["O", "1a", 0.4022, 0.3436, 0.5227], ["O", "1a", 0.4755, 0.934, 0.1208], ["O", "1a", 0.4895, 0.6548, 0.7094], ["O", "1a", 0.5115, 0.3432, 0.2938], ["O", "1a", 0.5272, 0.0645, 0.883], ["O", "1a", 0.61, 0.6522, 0.4806], ["O", "1a", 0.6371, 0.3447, 0.0717], ["O", "1a", 0.7032, 0.6508, 0.2615], ["O", "1a", 0.727, 0.3462, 0.8543], ["O", "1a", 0.8102, 0.9344, 0.452], ["O", "1a", 0.8251, 0.653, 0.0433], ["O", "1a", 0.8434, 0.3438, 0.6277], ["O", "1a", 0.8635, 0.0631, 0.2153], ["O", "1a", 0.9388, 0.6552, 0.8135], ["O", "1a", 0.9704, 0.3432, 0.4059]], "relaxed_in": "r²SCAN+U (U = 2.4 eV on Ni and 1 eV on V)", "starting_structure": "a calculated one from the Materials Project"}, "values": {"refractive_index_at_long_wavelengths": 1.92, "electronic_permittivity": 3.69, "refractive_index_at_589_nm": 1.96, "birefringence_at_long_wavelengths": 0.007, "birefringence_at_589_nm": 0.009, "abbe_number": 32, "onset_of_direct_absorption_at_1_per_μm_eV": 4.56, "onset_above_band_gap_eV": 0.01, "onset_of_direct_absorption_at_10_per_μm_eV": 4.74, "direct_absorption_at_589_nm_per_μm": 0, "efficiency_of_an_ideal_solar_cell_0.5_μm_thick_by_direct_absorption_percent": 0.0}, "ground_state": {"method": "r²SCAN+U", "program": "dft", "energy_above_hull_meV_per_atom": 0, "magnetic_order": "ferrimagnetic"}, "notes_on_the_results": {"notes": ["Every transition is moved up by 1.10 eV, which makes the least direct gap 4.56 eV, as in HSE06. That is also its band gap, to within 0.02 eV. The calculated cell is nearly 3 copies of a smaller one, whose bands it folds together, so the least direct gap here may be an indirect gap of that smaller cell.", "The transition across r²SCAN+U's least direct gap, at a point near k = (−0.37, 0.3, 0.35) in this cell's folded zone, is weak: its Kane energy 2|p|²/m is 0.20 eV, as a mean over polarisations. The first transition at that point whose mean Kane energy is 1 eV or more lies 1.73 eV higher.", "Some polarisation reaches 1 per μm at 4.56 eV, and at 4.69 eV all of them do, a spread of 0.13 eV. The first polarisation lies along a and the last nearly perpendicular to the ac plane, 86° apart.", "Up to 12 eV, the mean ε₂, smoothed by 0.1 eV, has peaks of 1.3 at 4.9 eV, 3.6 at 7.0 eV and 3.6 at 9.1 eV.", "The remaining notes are on the crystal's structure and ground state.", "Its opposed Ni moments are equal, as in an antiferromagnet, and it counts as ferrimagnetic only because no symmetry relates their sites."]}, "run_times": {"this_property": ["HSE06 single point with band energies (39 atoms, 16 k-points, bands at 8 k-points, spin-polarised): 2.7 min on 32 vCPUs (AMD EPYC).", "r²SCAN+U single point with independent-particle optics (39 atoms, 112 k-points, 56-point k-mesh for the optics, 349 bands, k·p interpolation between the k-points, spin-polarised): 7.0 min on 16 vCPUs (AMD EPYC).", "r²SCAN+U single point with independent-particle optics (39 atoms, 112 k-points, 1 k-point for the optics, 115 empty bands, spin-polarised): 15 min on 16 vCPUs (AMD EPYC).", "Together these used 7.3 vCPU-hours."]}}